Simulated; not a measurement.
{"formula": "LaPtCuSi2", "space_group": "I-4m2", "property": "Bader charges", "method": {"name": "r²SCAN, with Bader's analysis of the density", "program": "our DFT code", "known_error": "In our tests on over 100 crystals, our DFT code's and VASP's mean charges of an element differed by 0.01 e in the median, and by about 0.3 e at most, in perchlorates, where our DFT code's match a calculation with all the electrons."}, "notes": ["A Bader charge is not an oxidation state: in a salt it's usually smaller, and in an alloy it also counts how the atoms share the space.", "Our own script averages the atoms' charges, and gives any maximum of the density on a bond between two like atoms of a non-metal or metalloid to those atoms.", "Electrons between the atoms, as in an electride, count as an atom's unless the density has a maximum there.", "The values leave out spin–orbit coupling."], "structure": {"cell": {"a": 4.212, "c": 9.989}, "sites": [["La", "2a", 0, 0, 0], ["Pt", "2c", 0, 0.5, 0.25], ["Cu", "2d", 0, 0.5, 0.75], ["Si", "4e", 0, 0, 0.3769]], "relaxed_in": "r²SCAN", "starting_structure": "a calculated one from the Alexandria database"}, "values": {"mean_charges_e": {"La": 1.56, "Pt": -1.47, "Cu": -0.11, "Si": 0.01}, "mean_basin_volumes_Å3": {"La": 20.3, "Pt": 22.7, "Cu": 13.7, "Si": 15.9}}, "ground_state": {"method": "r²SCAN", "program": "our DFT code", "energy_above_hull_meV_per_atom": 34, "magnetic_order": "none"}, "run_times": {"this_property": ["Our DFT code, r²SCAN single point with Bader charges (5 atoms, 972 k-points): 19 s on 4 vCPUs (AMD EPYC)."]}}